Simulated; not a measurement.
{"formula": "Sc6PdGa5", "space_group": "Cmmm", "property": "Bader charges", "method": {"name": "r²SCAN, with Bader's analysis of the density", "program": "our DFT code", "known_error": "In our tests on over 100 crystals, our DFT code's and VASP's mean charges of an element differed by 0.01 e in the median, and by about 0.3 e at most, in perchlorates, where our DFT code's match a calculation with all the electrons."}, "notes": ["A Bader charge is not an oxidation state: in a salt it's usually smaller, and in an alloy it also counts how the atoms share the space.", "Our own script averages the atoms' charges, and gives any maximum of the density on a bond between two like atoms of a non-metal or metalloid to those atoms.", "Electrons between the atoms, as in an electride, count as an atom's unless the density has a maximum there."], "values": {"mean_charges_e": {"Sc": 1.44, "Pd": -1.65, "Ga": -1.4}, "mean_basin_volumes_Å3": {"Sc": 11.9, "Pd": 25.9, "Ga": 25.1}}, "structure": {"cell": {"a": 4.707, "b": 14.119, "c": 6.715}, "sites": [["Sc", "4k", 0, 0, 0.2514], ["Sc", "8n", 0, 0.3339, 0.2472], ["Pd", "2b", 0.5, 0, 0], ["Ga", "2c", 0.5, 0, 0.5], ["Ga", "4i", 0, 0.1622, 0], ["Ga", "4j", 0, 0.1684, 0.5]], "relaxed_in": "r²SCAN", "starting_structure": "a calculated one from the Alexandria database"}, "ground_state": {"method": "r²SCAN", "program": "our DFT code", "energy_above_hull_meV_per_atom": 38, "magnetic_order": "none"}, "run_times": {"this_property": ["Our DFT code, r²SCAN single point with Bader charges (12 atoms, 384 k-points): 40 s on 4 vCPUs (AMD EPYC)."]}}